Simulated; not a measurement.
{"formula": "PbSe", "space_group": "P6_3/mmc", "property": "refractive index and optical absorption", "method": {"name": "r²SCAN+rVV10 by independent particles, moved to HSE06's gap, without excitons, local fields, phonons or spin–orbit coupling", "program": "dft", "known_error": "In our test on PbTe, whose gap spin–orbit coupling nearly closes, this method falsely made it a solar cell of 28% efficiency."}, "notes": ["If p, d or f levels of Pb form a band edge, spin–orbit coupling mixes them, which can shrink the spread between polarisations.", "The onsets share the error of HSE06's gap. In our tests on 56 compounds of Tl, Pb or Bi, HSE06 without spin–orbit coupling missed the measured gap by 0.5 eV on average, and was usually too wide.", "The remaining notes are on the crystal's structure and ground state.", "Without spin–orbit coupling, the gap in r²SCAN+rVV10 of a compound of Pb, Bi or Po can be far wider than the real one, as it is in PbTe and Bi₂Te₃.", "With spin–orbit coupling a gap in r²SCAN+rVV10 is usually too narrow, so it needn't be nearer the real one than the gap without."], "caution": "Some of these results are doubtful; see the notes after them.", "structure": {"cell": {"a": 5.148, "c": 6.164}, "sites": [["Pb", "2c", "1/3", "2/3", 0.25], ["Se", "2d", "1/3", "2/3", 0.75]], "relaxed_in": "r²SCAN+rVV10", "starting_structure": "a calculated one from the Alexandria database"}, "values": {"refractive_index_at_long_wavelengths": 3.19, "electronic_permittivity": 10.3, "refractive_index_at_589_nm": 4.12, "refractive_index_at_589_nm_by_polarisation": {"across c": 3.57, "along c": 5.21}, "birefringence_at_long_wavelengths": 0.667, "birefringence_at_589_nm": 1.645, "abbe_number": null, "onset_of_direct_absorption_at_1_per_μm_eV": 1.64, "onset_above_band_gap_eV": 0.02, "onset_of_direct_absorption_at_10_per_μm_eV": 2.15, "direct_absorption_at_589_nm_per_μm": 8.7, "efficiency_of_an_ideal_solar_cell_0.5_μm_thick_by_direct_absorption_percent": 29.1}, "measured": ["Measured on PbSe (Fm-3m): electronic permittivity 22.9.", "Measured on PbSe (cubic, Fm-3m): electronic permittivity 24.", "Measured on PbSe (NaCl type, Fm-3m): electronic permittivity 25.2 (77 K).", "Measured on PbSe (Fm-3m): refractive index 4.69 (long-wavelength limit, n infinity).", "Measured on PbSe (Fm-3m): refractive index 4.6 (at 3000 nm).", "Measured on PbSe (Fm-3m): refractive index 4.7 (long-wavelength index).", "Measured on PbSe (NaCl-type, Fm-3m): refractive index 4.54 (at 6000 nm).", "Measured on PbSe (Fm-3m): refractive index 4.7.", "Measured on PbSe (Fm-3m): refractive index 4.59 (at 3000 nm, 298 K, reflection coefficient)."], "ground_state": {"method": "r²SCAN+rVV10", "program": "dft", "energy_above_hull_meV_per_atom": 158, "magnetic_order": "none"}, "notes_on_the_results": {"notes": ["Spin–orbit coupling takes much of HSE06's gap, so this spectrum, which lacks it, may be far from the real one.", "Every transition is moved up by 0.19 eV, which makes the least direct gap 1.62 eV, as in HSE06. That is also its band gap.", "The transition across r²SCAN+rVV10's least direct gap, at H, is allowed: its Kane energy 2|p|²/m is 1.97 eV, as a mean over polarisations (0.42 across c and 5.1 along c). Several states lie at each end, and the Kane energy is summed over those at one end.", "Some polarisation reaches 1 per μm at 1.62 eV, and at 1.80 eV all of them do, a spread of 0.19 eV. By axis, it is first reached at 1.80 eV across c and 1.62 eV along c.", "Up to 9 eV, the mean ε₂, smoothed by 0.1 eV, has 5 peaks, of which the lowest in energy and the most prominent are 11 at 2.5 eV, 21 at 3.3 eV, 10 at 5.1 eV and 4.0 at 7.3 eV.", "Light of 589 nm lies above the direct gap, so the index there is the real part of a complex one, which we haven't tested and which can change fast with the wavelength. The mean index doesn't rise from 656 nm to 486, where it is 3.91 and 3.79, so it has no Abbe number.", "The mean indices, the absorption, its onsets and the efficiency are from n and k averaged over the three principal polarisations, whose permittivities are the eigenvalues of the complex tensor. The electronic permittivity is the mean of those eigenvalues in the static limit, and so needn't be the mean index squared. At 589 nm the three polarisations have indices of 3.57, 3.57 and 5.21, and coefficients 4πk/λ of 2.7, 2.7 and 21 per μm. Where the polarisations differ much, a real film or powder can be far from their mean, depending on its grains' size and orientation.", "Sunlight (AM1.5G) offers 24.9 mA/cm² above the band gap of 1.62 eV, of which a film 500 nm thick on a mirror, with no reflection at its front, absorbs 24.0. With only the radiative loss of a perfect absorber with that gap, a film's efficiency would be 29.1%.", "Spin–orbit coupling, which is left out, narrows the least direct gap by 0.89 eV, and may move the onsets by as much. The absorption at 589 nm could then be much stronger. A solar cell's efficiency could be far from this one.", "The remaining notes are on the crystal's structure and ground state.", "The crystal lies 158 meV per atom above another structure of this formula, a measured one (COD 9011360) in space group Fm-3m."]}, "run_times": {"this_property": ["HSE06 single point with band energies (4 atoms, 135 k-points, bands at 3 k-points): 23 s on 16 vCPUs (Intel Xeon).", "r²SCAN+rVV10 single point with independent-particle optics (4 atoms, 180 k-points, 55 bands, k·p interpolation between the k-points): 64 s on 4 vCPUs (Intel Xeon).", "r²SCAN+rVV10 single point with independent-particle optics (4 atoms, 180 k-points, 1 k-point for the optics, 8 empty bands): 16 s on 4 vCPUs (Intel Xeon).", "Together these used 11 vCPU-minutes."]}}